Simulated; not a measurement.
{"material": "Mo₂B on GaN(000-1)", "family": "contacts to nitride semiconductors", "design": {"semiconductor": "GaN", "face": "(000-1)", "contact": "Mo2B"}, "name": "Mo₂B on GaN(000-1)", "semiconductor": "GaN", "semiconductor_face": "(000-1)", "contact": "Mo2B", "contact_structure": "relaxed from COD 1511240", "contact_space_group": "I4/mcm", "spin": "none, so any magnetic order is left out", "terminating_element": null, "segregated_element": null, "method": "Periodic cells of alternating semiconductor and contact, each with two interfaces and its own orientation of the contact, which takes the strain. The learned potential PET-MAD chose each cell's endings and arrangement. Our DFT code then relaxed all but the semiconductor's middle in r²SCAN (PAW, 480 eV). A barrier joins r²SCAN's Fermi level to the bulk's HSE06 band edges through the electrostatic potential in that middle, with spin–orbit coupling in the valence edge. It is the named face's, and the interface energy is the mean of that face's and the opposite one's. The interface energy is against the bulk semiconductor and the strained contact, whose strain energy is the learned potential's, at the chemical potentials given, which are in the middle of any range that is left free, and against the pure element for any added atoms. That with no reservoir has each cell at the potentials that favour it least, of those that the two crystals allow. A relaxation has settled once its forces are under 0.12 eV/Å and the next step promises under 0.03 eV, or once they are under 0.35 eV/Å and two steps have gained under 0.03 eV.", "check_against_measurements": {"summary": "This method failed its comparison with measurements on such contacts. Against published electron barriers of 13 contacts on GaN and AlN, it was 1.16 eV off (root mean square), though studies of n-type and p-type layers differ by more than that among themselves. Within one study, the difference between two contacts was 1.00 eV off, which is worse than the 0.42 eV of predicting none. AlGaN₂, BN, most compounds and interface energies are unchecked. That comparison came before the search was made to favour stoichiometric faces, and a rerun of most of its cases was still worse than predicting none. The calculated gaps of GaN and AlN are 3.15 and 5.61 eV, against a measured 3.43 (Liu et al., MRS Proceedings) and 6.02 (Physical Review B 82, 075208, 2010). So these values are this method's, and aren't known to be a real contact's.", "properties": {}}, "notes": ["on this polar face the barrier is rough, as the potential's slope in the semiconductor's middle is followed in a straight line to the face", "every interface is clean and at 0 K; the search lets the outer 3 to 4 Å of each crystal mix, which for a reactive metal can take up most or all of the contact, as that may be only 11 Å thick", "the search is short and can miss the lowest arrangement, and the barriers have no image lowering or band bending", "the k-mesh is shifted to leave out the zone's centre, so states at a band's very edge aren't sampled; a negative barrier means that the Fermi level lies in the band, and its size is rough", "VASP supplied the band edges' small steps from the k-mesh to the true extrema, and the spin–orbit shift", "in choosing the cells, any more or less N than a stoichiometric face has was priced at whichever end of the semiconductor's range of chemical potentials favours it least", "the search could add or remove outer atoms, so the element that meets the contact needn't be the one that usually ends this face"], "electron_barrier_eV": 0.55, "hole_barrier_eV": 2.6, "hse06_band_gap_eV": 3.15, "interface_energy_J_per_m2": 2.13, "interface_energy_with_no_reservoir_J_per_m2": 2.63, "values_are": "means over the cells", "cells_without_a_result": 0, "barrier_standard_error_eV": 0.19, "barrier_standard_error_is": "from the 0.27 eV by which such a contact's cells usually scatter", "chemical_potentials_against_the_elements_eV": {"Ga": -0.65, "N": -0.65, "Mo": -0.25, "B": -0.49}, "cells": [{"contact_face": "(100)", "contact_strains_percent": [0.7, -0.3], "area_angstrom2": 52.8, "formula": "B19Ga48Mo40N52", "electron_barrier_eV": 0.73, "hole_barrier_eV": 2.42, "interface_energy_J_per_m2": 2.03, "rough_electron_barrier_at_the_opposite_face_eV": 1.48, "k_mesh": [6, 4, 1], "largest_force_eV_per_angstrom": 0.086, "relaxation_settled": true, "thickest_mixed_layer_angstrom": 0.6, "contact_atoms": 59, "contact_atoms_over_3.6_angstrom_from_the_semiconductors": 35, "structure_from_the_learned_potential": {"lattice_angstrom": [[4.783, 2.761, 0.0], [-4.783, 8.284, 0.0], [-2.551, -1.263, 35.386]], "species": ["Mo", "Mo", "Mo", "Mo", "B", "B", "B", "B", "Mo", "Mo", "Mo", "Mo", "Mo", "Mo", "Mo", "Mo", "N", "N", "N", "N", "Ga", "N", "Ga", "Ga", "Ga", "Ga", "Ga", "N", "N", "N", "N", "Ga", "Ga", "Ga", "Ga", "Ga", "Ga", "N", "N", "N", "N", "N", "N", "Ga", "Ga", "Ga", "Ga", "Ga", "Ga", "N", "N", "N", "N", "N", "N", "Ga", "Ga", "Ga", "Ga", "Ga", "Ga", "N", "N", "N", "N", "N", "N", "Ga", "Ga", "Ga", "Ga", "Ga", "Ga", "N", "N", "N", "N", "N", "N", "Ga", "Ga", "Ga", "Ga", "Ga", "Ga", "N", "N", "N", "N", "N", "N", "Ga", "Ga", "Ga", "Ga", "Ga", "Ga", "N", "N", "N", "N", "N", "N", "Ga", "Ga", "Ga", "Ga", "Ga", "Ga", "N", "N", "N", "N", "N", "N", "B", "B", "B", "N", "Mo", "Mo", "Mo", "Mo", "Mo", "Mo", "Mo", "Mo", "B", "B", "B", "B", "Mo", "Mo", "Mo", "Mo", "Mo", "Mo", "Mo", "Mo", "B", "B", "B", "B", "Mo", "Mo", "Mo", "Mo", "Mo", "Mo", "Mo", "Mo", "B", "B", "B", "B", "Mo", "Mo", "Mo", "Mo"], "cartesian_positions_angstrom": [[-0.779, 2.778, -13.28], [2.071, 1.667, -13.362], [-0.355, 5.794, -13.307], [-3.134, 6.953, -13.216], [3.176, 3.483, -12.43], [1.779, 5.807, -12.344], [0.773, 7.603, -12.273], [-0.578, 10.041, -12.356], [0.979, 3.711, -11.507], [0.494, 0.841, -11.458], [-1.899, 4.832, -11.322], [-1.404, 7.988, -11.334], [1.049, 9.407, -10.631], [0.382, 6.125, -10.544], [3.275, 5.062, -10.67], [2.902, 2.205, -10.585], [-0.396, 4.037, -10.042], [-2.942, 8.733, -10.02], [-1.666, 6.416, -10.008], [1.583, 2.747, -7.56], [-0.019, 3.712, -8.108], [3.186, 5.521, -7.478], [1.624, 6.453, -8.173], [-3.196, 9.135, -8.072], [-1.609, 6.446, -8.033], [-0.048, 9.205, -8.139], [3.215, 3.682, -8.224], [0.009, 5.538, -7.454], [1.579, 8.279, -7.46], [4.769, 2.757, -7.433], [-1.587, 8.275, -7.419], [1.588, 8.28, -5.498], [-1.588, 8.285, -5.474], [3.187, 5.515, -5.512], [0.008, 5.526, -5.493], [-0.006, 0.002, -5.491], [1.594, 2.759, -5.545], [0.004, 9.206, -4.864], [-3.19, 9.211, -4.881], [1.6, 6.44, -4.873], [-1.595, 6.437, -4.873], [3.175, 3.678, -4.884], [0.003, 3.675, -4.894], [0.0, 9.204, -2.917], [-3.188, 9.204, -2.917], [1.594, 6.443, -2.917], [-1.594, 6.443, -2.917], [3.188, 3.682, -2.917], [0.0, 3.682, -2.917], [1.594, 8.284, -2.277], [-1.594, 8.284, -2.277], [3.188, 5.522, -2.277], [0.0, 5.522, -2.277], [0.0, 0.0, -2.277], [1.594, 2.761, -2.277], [1.594, 8.284, -0.32], [-1.594, 8.284, -0.32], [3.188, 5.522, -0.32], [0.0, 5.522, -0.32], [0.0, 0.0, -0.32], [1.594, 2.761, -0.32], [0.0, 9.204, 0.32], [-3.188, 9.204, 0.32], [1.594, 6.443, 0.32], [-1.594, 6.443, 0.32], [3.188, 3.682, 0.32], [0.0, 3.682, 0.32], [0.0, 9.204, 2.277], [-3.188, 9.204, 2.277], [1.594, 6.443, 2.277], [-1.594, 6.443, 2.277], [3.188, 3.682, 2.277], [0.0, 3.682, 2.277], [1.594, 8.284, 2.917], [-1.594, 8.284, 2.917], [3.188, 5.522, 2.917], [0.0, 5.522, 2.917], [0.0, 0.0, 2.917], [1.594, 2.761, 2.917], [1.592, 8.291, 4.852], [-1.591, 8.296, 4.865], [3.192, 5.518, 4.859], [-0.001, 5.52, 4.862], [0.002, 0.006, 4.861], [1.594, 2.761, 4.865], [0.007, 9.217, 5.52], [-3.192, 9.206, 5.528], [1.599, 6.447, 5.489], [-1.599, 6.45, 5.493], [3.188, 3.677, 5.528], [-0.001, 3.675, 5.523], [1.598, 6.456, 7.416], [-1.608, 6.457, 7.423], [0.026, 9.232, 7.463], [3.19, 3.669, 7.47], [-3.194, 9.204, 7.472], [-0.013, 3.664, 7.466], [-0.007, 5.538, 8.021], [-1.572, 8.301, 8.07], [-3.175, 5.515, 8.116], [3.154, 5.505, 8.123], [1.594, 2.75, 8.146], [-0.0, 0.022, 8.185], [-0.0, 5.57, 9.917], [-1.459, 8.335, 9.984], [3.082, 5.492, 10.059], [1.588, 2.784, 10.073], [1.605, 8.248, 10.078], [4.772, 2.786, 10.165], [-0.072, 3.752, 10.491], [-1.564, 6.491, 10.622], [-3.042, 9.15, 10.771], [0.081, 9.228, 10.744], [1.51, 6.411, 10.797], [3.145, 3.671, 10.901], [-0.212, 3.726, 11.953], [-1.95, 6.726, 12.053], [-2.987, 8.434, 12.11], [0.418, 2.531, 12.572], [0.41, 6.364, 12.782], [0.64, 9.365, 12.865], [2.593, 2.259, 12.816], [3.043, 5.165, 13.021], [-1.962, 5.037, 13.663], [0.356, 0.859, 13.777], [-1.572, 8.043, 13.823], [0.789, 3.976, 13.958], [0.674, 7.704, 14.622], [-0.808, 10.128, 14.647], [1.629, 6.064, 14.7], [3.012, 3.536, 14.722], [1.887, 1.749, 15.703], [-0.506, 5.93, 15.683], [-0.95, 2.909, 15.636], [-3.288, 7.046, 15.598], [1.534, 4.335, 16.536], [-0.838, 8.479, 16.495], [4.353, 3.175, 16.584], [1.956, 7.358, 16.582], [0.476, 2.451, 17.484], [-1.925, 6.638, 17.48], [-0.625, 4.361, 17.487], [-2.978, 8.449, 17.478], [3.111, 5.245, 18.422], [0.725, 9.376, 18.42], [0.29, 6.38, 18.428], [2.69, 2.221, 18.419], [-2.094, 5.008, 19.32], [0.3, 0.844, 19.302], [0.72, 3.868, 19.326], [-1.665, 7.997, 19.348], [1.748, 5.766, 20.261], [-0.585, 9.847, 20.271], [0.478, 7.988, 20.286], [2.877, 3.824, 20.247], [-0.45, 5.964, 21.195], [1.979, 1.803, 21.131], [-3.231, 7.079, 21.277], [-0.875, 2.956, 21.211]]}, "structure_relaxed_in_r2scan": {"lattice_angstrom": [[4.783, 2.761, 0.0], [-4.783, 8.284, 0.0], [-2.478, -1.274, 35.468]], "species": ["Mo", "Mo", "Mo", "Mo", "B", "B", "B", "B", "Mo", "Mo", "Mo", "Mo", "Mo", "Mo", "Mo", "Mo", "N", "N", "N", "N", "Ga", "N", "Ga", "Ga", "Ga", "Ga", "Ga", "N", "N", "N", "N", "Ga", "Ga", "Ga", "Ga", "Ga", "Ga", "N", "N", "N", "N", "N", "N", "Ga", "Ga", "Ga", "Ga", "Ga", "Ga", "N", "N", "N", "N", "N", "N", "Ga", "Ga", "Ga", "Ga", "Ga", "Ga", "N", "N", "N", "N", "N", "N", "Ga", "Ga", "Ga", "Ga", "Ga", "Ga", "N", "N", "N", "N", "N", "N", "Ga", "Ga", "Ga", "Ga", "Ga", "Ga", "N", "N", "N", "N", "N", "N", "Ga", "Ga", "Ga", "Ga", "Ga", "Ga", "N", "N", "N", "N", "N", "N", "Ga", "Ga", "Ga", "Ga", "Ga", "Ga", "N", "N", "N", "N", "N", "N", "B", "B", "B", "N", "Mo", "Mo", "Mo", "Mo", "Mo", "Mo", "Mo", "Mo", "B", "B", "B", "B", "Mo", "Mo", "Mo", "Mo", "Mo", "Mo", "Mo", "Mo", "B", "B", "B", "B", "Mo", "Mo", "Mo", "Mo", "Mo", "Mo", "Mo", "Mo", "B", "B", "B", "B", "Mo", "Mo", "Mo", "Mo"], "cartesian_positions_angstrom": [[-0.789, 2.84, -13.303], [2.099, 1.702, -13.448], [-0.338, 5.836, -13.378], [-3.141, 6.967, -13.242], [3.195, 3.525, -12.477], [1.79, 5.885, -12.354], [0.814, 7.628, -12.281], [-0.565, 10.111, -12.394], [1.036, 3.769, -11.496], [0.52, 0.928, -11.468], [-1.84, 4.896, -11.344], [-1.342, 8.066, -11.34], [1.1, 9.485, -10.659], [0.391, 6.16, -10.553], [3.305, 5.13, -10.688], [2.941, 2.256, -10.617], [-0.349, 4.108, -10.034], [-2.962, 8.736, -10.04], [-1.646, 6.468, -10.023], [1.575, 2.745, -7.53], [-0.02, 3.71, -8.094], [3.191, 5.506, -7.47], [1.613, 6.428, -8.187], [-3.192, 9.141, -8.076], [-1.609, 6.446, -8.025], [-0.039, 9.201, -8.197], [3.212, 3.669, -8.232], [-0.004, 5.529, -7.424], [1.582, 8.269, -7.464], [4.776, 2.75, -7.44], [-1.584, 8.279, -7.431], [1.586, 8.275, -5.515], [-1.587, 8.286, -5.49], [3.186, 5.51, -5.519], [0.004, 5.523, -5.487], [-0.004, -0.004, -5.509], [1.592, 2.758, -5.542], [0.004, 9.203, -4.856], [-3.188, 9.209, -4.869], [1.6, 6.439, -4.86], [-1.599, 6.44, -4.861], [3.179, 3.674, -4.87], [0.001, 3.672, -4.872], [0.0, 9.204, -2.917], [-3.188, 9.204, -2.917], [1.594, 6.443, -2.917], [-1.594, 6.443, -2.917], [3.188, 3.682, -2.917], [0.0, 3.682, -2.917], [1.594, 8.284, -2.277], [-1.594, 8.284, -2.277], [3.188, 5.522, -2.277], [0.0, 5.522, -2.277], [0.0, 0.0, -2.277], [1.594, 2.761, -2.277], [1.594, 8.284, -0.32], [-1.594, 8.284, -0.32], [3.188, 5.522, -0.32], [0.0, 5.522, -0.32], [0.0, 0.0, -0.32], [1.594, 2.761, -0.32], [0.0, 9.204, 0.32], [-3.188, 9.204, 0.32], [1.594, 6.443, 0.32], [-1.594, 6.443, 0.32], [3.188, 3.682, 0.32], [0.0, 3.682, 0.32], [0.0, 9.204, 2.277], [-3.188, 9.204, 2.277], [1.594, 6.443, 2.277], [-1.594, 6.443, 2.277], [3.188, 3.682, 2.277], [0.0, 3.682, 2.277], [1.594, 8.284, 2.917], [-1.594, 8.284, 2.917], [3.188, 5.522, 2.917], [0.0, 5.522, 2.917], [0.0, 0.0, 2.917], [1.594, 2.761, 2.917], [1.582, 8.283, 4.857], [-1.604, 8.291, 4.866], [3.179, 5.513, 4.867], [-0.012, 5.512, 4.87], [-0.013, 0.005, 4.866], [1.581, 2.759, 4.872], [-0.005, 9.212, 5.502], [-3.203, 9.204, 5.516], [1.586, 6.44, 5.492], [-1.609, 6.446, 5.483], [3.173, 3.675, 5.528], [-0.016, 3.668, 5.526], [1.575, 6.439, 7.434], [-1.626, 6.45, 7.42], [0.005, 9.227, 7.449], [3.162, 3.669, 7.487], [-3.212, 9.201, 7.469], [-0.043, 3.65, 7.487], [-0.038, 5.525, 8.017], [-1.588, 8.297, 8.051], [-3.201, 5.513, 8.083], [3.128, 5.499, 8.143], [1.567, 2.739, 8.143], [-0.018, 0.012, 8.149], [-0.067, 5.559, 9.93], [-1.487, 8.329, 9.978], [3.029, 5.477, 10.128], [1.56, 2.752, 10.1], [1.563, 8.252, 10.054], [4.751, 2.779, 10.142], [-0.099, 3.735, 10.513], [-1.628, 6.494, 10.597], [-3.084, 9.113, 10.754], [0.057, 9.235, 10.737], [1.434, 6.426, 10.743], [3.124, 3.631, 10.86], [-0.199, 3.765, 11.985], [-1.894, 6.738, 12.055], [-2.919, 8.45, 12.123], [0.478, 2.574, 12.611], [0.588, 6.352, 12.843], [0.613, 9.376, 12.88], [2.683, 2.338, 12.887], [3.192, 5.265, 13.214], [-1.901, 5.067, 13.673], [0.453, 0.856, 13.797], [-1.472, 8.072, 13.833], [0.899, 4.019, 13.99], [0.743, 7.726, 14.683], [-0.742, 10.144, 14.705], [1.695, 6.095, 14.807], [3.086, 3.528, 14.801], [1.967, 1.762, 15.765], [-0.424, 5.961, 15.748], [-0.893, 2.926, 15.707], [-3.219, 7.065, 15.637], [1.597, 4.336, 16.571], [-0.764, 8.496, 16.517], [4.462, 3.199, 16.627], [2.046, 7.409, 16.63], [0.582, 2.423, 17.555], [-1.826, 6.638, 17.539], [-0.576, 4.447, 17.558], [-2.904, 8.492, 17.544], [3.209, 5.29, 18.464], [0.82, 9.41, 18.456], [0.37, 6.406, 18.513], [2.77, 2.248, 18.511], [-2.049, 5.018, 19.398], [0.351, 0.851, 19.384], [0.781, 3.884, 19.36], [-1.588, 8.022, 19.367], [1.863, 5.731, 20.304], [-0.466, 9.804, 20.329], [0.526, 8.067, 20.327], [2.91, 3.925, 20.301], [-0.343, 6.013, 21.244], [2.114, 1.862, 21.18], [-3.161, 7.097, 21.384], [-0.798, 2.992, 21.316]]}}, {"contact_face": "(301)", "contact_strains_percent": [4.2, -0.3], "area_angstrom2": 44.0, "formula": "B16Ga40Mo28N43", "electron_barrier_eV": 0.37, "hole_barrier_eV": 2.79, "interface_energy_J_per_m2": 2.22, "rough_electron_barrier_at_the_opposite_face_eV": 1.09, "k_mesh": [6, 4, 1], "largest_force_eV_per_angstrom": 0.129, "relaxation_settled": true, "thickest_mixed_layer_angstrom": 0.0, "contact_atoms": 44, "contact_atoms_over_3.6_angstrom_from_the_semiconductors": 23, "structure_from_the_learned_potential": {"lattice_angstrom": [[4.783, 2.761, 0.0], [-6.377, 5.523, 0.0], [0.632, 2.142, 34.033]], "species": ["B", "Mo", "Mo", "B", "Mo", "Mo", "B", "Mo", "Mo", "B", "Mo", "Mo", "B", "N", "N", "N", "N", "Ga", "Ga", "Ga", "Ga", "N", "N", "N", "Ga", "N", "Ga", "Ga", "Ga", "Ga", "Ga", "N", "N", "N", "N", "N", "Ga", "Ga", "Ga", "Ga", "Ga", "N", "N", "N", "N", "N", "Ga", "Ga", "Ga", "Ga", "Ga", "N", "N", "N", "N", "N", "Ga", "Ga", "Ga", "Ga", "Ga", "N", "N", "N", "N", "N", "Ga", "Ga", "Ga", "Ga", "Ga", "N", "N", "N", "N", "N", "Ga", "Ga", "Ga", "Ga", "Ga", "N", "N", "N", "N", "N", "Ga", "Ga", "Ga", "Ga", "Ga", "N", "N", "N", "N", "N", "B", "B", "Mo", "Mo", "Mo", "B", "Mo", "B", "Mo", "Mo", "B", "Mo", "Mo", "B", "Mo", "Mo", "B", "Mo", "Mo", "B", "Mo", "Mo", "B", "Mo", "Mo", "B", "Mo", "Mo", "B", "Mo", "Mo"], "cartesian_positions_angstrom": [[4.296, 2.931, -13.454], [-4.505, 5.15, -13.134], [0.937, 5.168, -13.062], [-1.474, 1.863, -12.776], [-1.854, 6.222, -12.302], [2.428, 2.559, -12.161], [-2.848, 4.206, -11.713], [-0.493, 3.638, -11.41], [0.192, 0.822, -11.36], [-3.78, 5.899, -11.019], [-2.515, 2.063, -10.744], [0.025, 6.537, -10.499], [-2.45, 7.24, -10.339], [3.296, 3.004, -10.063], [0.342, 4.534, -9.89], [-4.73, 5.799, -9.91], [-1.588, 2.747, -7.597], [0.022, 3.755, -8.108], [3.203, 3.602, -8.091], [-4.772, 6.388, -8.07], [-3.22, 3.69, -8.123], [1.572, 2.733, -7.511], [-0.003, -0.004, -7.421], [-3.142, 5.513, -7.456], [-1.588, 6.466, -8.18], [-0.014, 5.56, -7.385], [-3.169, 5.52, -5.499], [-1.594, 2.755, -5.537], [-0.006, 5.538, -5.463], [0.0, -0.006, -5.487], [1.587, 2.751, -5.52], [-4.775, 6.439, -4.883], [-3.172, 3.678, -4.879], [-1.598, 6.448, -4.852], [3.177, 3.683, -4.896], [-0.006, 3.672, -4.895], [-4.783, 6.443, -2.917], [-3.188, 3.682, -2.917], [-1.594, 6.443, -2.917], [3.188, 3.682, -2.917], [0.0, 3.682, -2.917], [-3.188, 5.522, -2.277], [-1.594, 2.761, -2.277], [0.0, 5.522, -2.277], [0.0, 0.0, -2.277], [1.594, 2.761, -2.277], [-3.188, 5.522, -0.32], [-1.594, 2.761, -0.32], [0.0, 5.522, -0.32], [0.0, 0.0, -0.32], [1.594, 2.761, -0.32], [-4.783, 6.443, 0.32], [-3.188, 3.682, 0.32], [-1.594, 6.443, 0.32], [3.188, 3.682, 0.32], [0.0, 3.682, 0.32], [-4.783, 6.443, 2.277], [-3.188, 3.682, 2.277], [-1.594, 6.443, 2.277], [3.188, 3.682, 2.277], [0.0, 3.682, 2.277], [-3.188, 5.522, 2.917], [-1.594, 2.761, 2.917], [0.0, 5.522, 2.917], [0.0, 0.0, 2.917], [1.594, 2.761, 2.917], [-3.189, 5.528, 4.86], [-1.595, 2.765, 4.859], [-0.001, 5.532, 4.862], [0.002, -0.0, 4.867], [1.599, 2.758, 4.852], [-4.782, 6.446, 5.527], [-3.188, 3.69, 5.513], [-1.601, 6.443, 5.53], [3.186, 3.682, 5.509], [0.009, 3.683, 5.49], [0.027, 3.684, 7.415], [3.176, 3.69, 7.442], [-3.188, 3.702, 7.453], [-4.774, 6.453, 7.469], [-1.619, 6.426, 7.478], [-1.569, 2.775, 8.056], [0.006, 5.518, 8.074], [4.767, 2.772, 8.1], [1.602, 2.771, 8.145], [-3.219, 5.517, 8.179], [-1.482, 2.824, 9.967], [0.024, 5.451, 9.993], [-1.58, 8.254, 9.997], [1.551, 2.757, 10.104], [-3.271, 5.499, 10.168], [-1.594, 6.389, 10.59], [-3.119, 3.592, 10.637], [3.202, 3.778, 10.749], [0.011, 3.71, 10.789], [1.529, 0.955, 10.824], [-3.045, 3.094, 12.028], [2.544, 4.056, 12.096], [-1.353, 6.689, 12.55], [-0.018, 0.941, 12.576], [0.356, 4.071, 13.039], [-4.015, 3.66, 13.215], [2.323, 2.048, 13.348], [-4.735, 5.246, 13.752], [-2.032, 2.365, 14.007], [-2.482, 5.09, 14.195], [0.23, 2.169, 14.526], [4.326, 2.534, 14.998], [-0.03, 6.041, 15.126], [-0.668, 3.766, 15.23], [-4.34, 6.364, 15.8], [1.582, 3.568, 15.82], [-2.055, 6.022, 16.307], [-0.692, 1.877, 16.68], [-2.744, 3.734, 16.708], [3.257, 2.42, 17.13], [-0.234, 4.803, 17.519], [-5.577, 4.795, 17.568], [2.106, 4.397, 17.954], [-3.016, 5.897, 18.38], [1.268, 2.211, 18.428], [-3.869, 3.701, 18.831], [3.857, 3.333, 19.257], [-1.536, 3.269, 19.217], [-4.952, 5.584, 19.647], [1.096, 4.412, 20.104], [-1.065, 6.184, 20.122]]}, "structure_relaxed_in_r2scan": {"lattice_angstrom": [[4.783, 2.761, 0.0], [-6.377, 5.523, 0.0], [0.726, 2.17, 34.064]], "species": ["B", "Mo", "Mo", "B", "Mo", "Mo", "B", "Mo", "Mo", "B", "Mo", "Mo", "B", "N", "N", "N", "N", "Ga", "Ga", "Ga", "Ga", "N", "N", "N", "Ga", "N", "Ga", "Ga", "Ga", "Ga", "Ga", "N", "N", "N", "N", "N", "Ga", "Ga", "Ga", "Ga", "Ga", "N", "N", "N", "N", "N", "Ga", "Ga", "Ga", "Ga", "Ga", "N", "N", "N", "N", "N", "Ga", "Ga", "Ga", "Ga", "Ga", "N", "N", "N", "N", "N", "Ga", "Ga", "Ga", "Ga", "Ga", "N", "N", "N", "N", "N", "Ga", "Ga", "Ga", "Ga", "Ga", "N", "N", "N", "N", "N", "Ga", "Ga", "Ga", "Ga", "Ga", "N", "N", "N", "N", "N", "B", "B", "Mo", "Mo", "Mo", "B", "Mo", "B", "Mo", "Mo", "B", "Mo", "Mo", "B", "Mo", "Mo", "B", "Mo", "Mo", "B", "Mo", "Mo", "B", "Mo", "Mo", "B", "Mo", "Mo", "B", "Mo", "Mo"], "cartesian_positions_angstrom": [[4.217, 2.983, -13.487], [-4.552, 5.165, -13.148], [0.902, 5.212, -13.042], [-1.494, 1.841, -12.798], [-1.946, 6.239, -12.319], [2.358, 2.551, -12.157], [-2.875, 4.248, -11.671], [-0.481, 3.602, -11.426], [0.159, 0.829, -11.384], [-3.774, 5.874, -10.999], [-2.578, 2.062, -10.762], [-0.019, 6.544, -10.523], [-2.444, 7.244, -10.318], [3.285, 3.006, -10.05], [0.289, 4.55, -9.904], [-4.746, 5.836, -9.927], [-1.585, 2.747, -7.582], [0.016, 3.761, -8.11], [3.213, 3.608, -8.099], [-4.77, 6.39, -8.072], [-3.233, 3.692, -8.159], [1.576, 2.742, -7.514], [0.007, 0.003, -7.41], [-3.143, 5.522, -7.456], [-1.576, 6.472, -8.173], [-0.012, 5.552, -7.367], [-3.166, 5.52, -5.511], [-1.596, 2.757, -5.552], [-0.003, 5.536, -5.465], [0.002, -0.003, -5.487], [1.587, 2.753, -5.529], [-4.771, 6.441, -4.871], [-3.169, 3.68, -4.867], [-1.596, 6.45, -4.841], [3.176, 3.686, -4.885], [-0.006, 3.67, -4.879], [-4.783, 6.443, -2.917], [-3.188, 3.682, -2.917], [-1.594, 6.443, -2.917], [3.188, 3.682, -2.917], [0.0, 3.682, -2.917], [-3.188, 5.522, -2.277], [-1.594, 2.761, -2.277], [0.0, 5.522, -2.277], [0.0, 0.0, -2.277], [1.594, 2.761, -2.277], [-3.188, 5.522, -0.32], [-1.594, 2.761, -0.32], [0.0, 5.522, -0.32], [0.0, 0.0, -0.32], [1.594, 2.761, -0.32], [-4.783, 6.443, 0.32], [-3.188, 3.682, 0.32], [-1.594, 6.443, 0.32], [3.188, 3.682, 0.32], [0.0, 3.682, 0.32], [-4.783, 6.443, 2.277], [-3.188, 3.682, 2.277], [-1.594, 6.443, 2.277], [3.188, 3.682, 2.277], [0.0, 3.682, 2.277], [-3.188, 5.522, 2.917], [-1.594, 2.761, 2.917], [0.0, 5.522, 2.917], [0.0, 0.0, 2.917], [1.594, 2.761, 2.917], [-3.2, 5.517, 4.866], [-1.605, 2.754, 4.863], [-0.012, 5.52, 4.868], [-0.007, -0.012, 4.87], [1.589, 2.745, 4.859], [-4.794, 6.431, 5.526], [-3.198, 3.678, 5.506], [-1.613, 6.432, 5.524], [3.178, 3.669, 5.499], [-0.001, 3.671, 5.483], [0.008, 3.663, 7.417], [3.163, 3.665, 7.44], [-3.207, 3.681, 7.455], [-4.795, 6.424, 7.484], [-1.64, 6.409, 7.481], [-1.589, 2.75, 8.037], [-0.018, 5.499, 8.055], [4.745, 2.745, 8.106], [1.586, 2.749, 8.118], [-3.23, 5.493, 8.172], [-1.51, 2.8, 9.96], [-0.004, 5.42, 9.99], [-1.618, 8.23, 10.029], [1.538, 2.736, 10.094], [-3.279, 5.472, 10.186], [-1.609, 6.364, 10.622], [-3.154, 3.557, 10.619], [3.167, 3.754, 10.754], [-0.008, 3.671, 10.741], [1.505, 0.924, 10.774], [-3.105, 3.014, 12.007], [2.559, 4.1, 12.126], [-1.271, 6.711, 12.581], [0.04, 0.978, 12.602], [0.399, 4.134, 13.1], [-3.923, 3.715, 13.259], [2.325, 2.141, 13.402], [-4.648, 5.323, 13.748], [-2.013, 2.464, 14.059], [-2.417, 5.163, 14.232], [0.243, 2.206, 14.56], [4.366, 2.598, 15.038], [0.015, 6.152, 15.189], [-0.616, 3.863, 15.283], [-4.286, 6.451, 15.831], [1.624, 3.636, 15.862], [-2.013, 6.08, 16.343], [-0.644, 1.954, 16.696], [-2.683, 3.787, 16.758], [3.278, 2.511, 17.178], [-0.162, 4.893, 17.558], [-5.552, 4.876, 17.582], [2.196, 4.372, 17.98], [-2.959, 5.965, 18.401], [1.32, 2.249, 18.479], [-3.885, 3.841, 18.893], [3.933, 3.374, 19.291], [-1.53, 3.306, 19.229], [-4.863, 5.572, 19.667], [1.161, 4.45, 20.101], [-1.008, 6.222, 20.202]]}}], "notes_on_the_results": {"notes": ["the search could add or remove atoms at the chemical potentials given, as if from a reservoir, and the interface energy includes what that gained; had the two crystals been their only source, with pure elements left over, the same cells would give 2.63 J/m², or less if those elements reacted in turn"]}, "run_times": ["structure search with the learned potential PET-MAD, 3 runs (127 to 191 atoms): 464 to 807 s each on 16 vCPUs (AMD EPYC).", "r²SCAN relaxation in our DFT code, 2 runs (127 to 159 atoms): 275 to 718 s each on 16 vCPUs (Intel Xeon).", "r²SCAN single point in our DFT code (159 atoms): 1,640 s on 16 vCPUs (Intel Xeon).", "r²SCAN single point in our DFT code (127 atoms): 166 s on 16 vCPUs (Intel Xeon)."]}